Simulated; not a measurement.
{"formula": "Mg3TeO6", "space_group": "R-3", "property": "point defect", "of": {"defect": "Al on Mg's site"}, "method": {"name": "HSE06 supercell at one k-point, with the atoms held where r²SCAN left them after a search in PBEsol, and corrected for its size", "program": "VASP 6.6.1, with our DFT code for the band gap and the permittivities, and pydefect 0.10.1 for the correction", "known_error": "Twenty donors' levels were 0.13 eV from measured ones on average, but the eight deeper than 0.1 eV were 0.3 off and the worst 1.2."}, "notes": ["Charges from +1 to −1 were calculated, in a supercell of 80 atoms whose images lie 10.3 Å apart. There, at one mean-value k-point, away from Γ, VASP relaxed twelve defect structures with PBEsol, and then, with r²SCAN, the best at each charge that the defect held. A relaxation stops, often at its first step in the second functional, once it is predicted to gain under 4 meV more in the first or 8 meV in the second, and that gain is counted. One that runs out of steps may have up to 50 meV left. The size correction (after Kumagai and Oba) uses a static permittivity of 7.6 to 9.2 by axis.", "VASP then ran HSE06 on three of the defect's structures and on the perfect cell, with the atoms held. Those are the states that were stable in r²SCAN or might become so, and the hybrid hasn't tested any other charge. The valence-band top is the perfect cell's highest level, moved by r²SCAN's step from its k-point to the true top, and the gap of 5.1 eV is HSE06's by our DFT code. These values leave out spin–orbit coupling, which hardly changes the ground state's gap.", "Only the nearest neighbours are listed, so longer bonds may be left out.", "The remaining notes are on the crystal's structure and ground state.", "The gap in r²SCAN is typically 20 to 30% too narrow, by our tests."], "caution": "Some of these results are doubtful; see the notes after them.", "structure": {"cell": {"a": 8.6, "c": 10.323}, "sites": [["Mg", "18f", 0.0404, 0.2654, 0.2111], ["Te", "3a", 0, 0, 0], ["Te", "3b", 0, 0, 0.5], ["O", "18f", 0.025, 0.1857, 0.8844], ["O", "18f", 0.0291, 0.2017, 0.4006]], "relaxed_in": "r²SCAN", "starting_structure": "a calculated one from the Materials Project"}, "values": {"host_band_gap_eV": 5.1, "stable_charges": null, "transition_levels": [{"charges": "+1/-1", "above_valence_band_eV": null, "below_conduction_band_eV": null}]}, "ground_state": {"method": "r²SCAN", "program": "our DFT code", "energy_above_hull_meV_per_atom": 0, "magnetic_order": "none"}, "notes_on_the_results": {"notes": ["As the Fermi level rises through the gap, the defect's charge seems to go from +1 to −1. (+1/−1) isn't settled: at a charge of 0, the study in r²SCAN, with self-interaction taken out, traps its electron, and the hybrid binds it less than that study does, and by under 0.6 eV if at all, on a structure from that study. Whatever that state's energy, the charges +1 and −1 cross 4.47 eV above the valence-band top and 0.63 eV below the conduction-band bottom, so the donor level is at least that deep. The charge of −1 may not be stable at all, since the state at a charge of 0 may lie lower.", "Counting from the valence-band top, the study from r²SCAN's energies, in the same gap, has (+1/0) at 3.83 eV. That study's energy at a charge of 0 isn't plain r²SCAN's, whose self-interaction tends to spread a carrier. The trapped electron's energy is taken from its orbital, as calculated in the same structure without that carrier. Not all of that study's levels are settled.", "At a charge of +1, it has 6 O at 1.89 to 2.12 Å, where Mg had 6 O at 2.02 to 2.27 Å. At a charge of −1, it has 6 O at 1.82 to 2.04 Å, where Mg had 6 O at 2.02 to 2.27 Å.", "With self-interaction taken out, the study in r²SCAN traps an electron 1.27 eV from the conduction-band bottom, at a charge of 0. Methods can differ by half an eV or more on such a carrier, even on one structure.", "These further numbers aren't settled. A state at a charge of 0 isn't counted, since a carrier is bound less than in r²SCAN with its self-interaction taken out. If it is counted, then by HSE06's own states, at +1, 0 and −1, the metastable (+1/0) lies 0.54 eV below the conduction-band bottom.", "No starting structure put a second electron into the first one's distortion, so a state with two may lie lower than any here, which would deepen its level or add one.", "HSE06 often makes so wide a gap too narrow, by a few tenths of an eV or, in the widest, by over 2 eV, so levels may lie further from one edge or both than is given, and one just inside the true gap may be missed.", "The remaining notes are on the crystal's structure and ground state.", "Learned potentials relaxed some other structures of this formula and put them higher, and DFT didn't calculate them, so one may still be lower."]}, "run_times": {"this_property": ["Our DFT code, r²SCAN single point (20 atoms, 54 k-points): 5 s on 4 vCPUs (AMD EPYC 9R45).", "Our DFT code, HSE06 single point with band energies (20 atoms, 3×3×3 k-mesh, bands at 2 k-points): 34 s on 16 vCPUs (AMD EPYC).", "Our DFT code, r²SCAN single point with band energies (20 atoms, 108 k-points, bands at 4 k-points): 10 s on 4 vCPUs (AMD EPYC).", "Our DFT code, r²SCAN DFPT Γ-point phonons, permittivity and Born charges with their ground state (20 atoms, 54 k-points, further k-points of its own for the field's response): 30 s on 16 vCPUs (AMD EPYC).", "pydefect, finite-size charge corrections, 21 runs: 2 to 4 s each on 4 vCPUs (AMD EPYC), summing to 51 s.", "Its runs, timed or not, include those on the perfect crystal, and the semilocal search for the defect's structures."]}}